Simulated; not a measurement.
{"formula": "VBr2", "space_group": "P-3m1", "property": "one free layer's structure and bands, and the energy to peel it off the crystal", "method": {"name": "r²SCAN+U+rVV10 (U = 1 eV on V), with HSE06 for the gap that is marked so", "program": "dft", "known_error": "Layers with moments or a Hubbard U are all but untested against measurement, and in our tests of r²SCAN+rVV10 on others its exfoliation energies lay within the wide scatter of measurements for three crystals and 35% under the one measurement for a fourth, the gaps of 11 monolayers were on average a fifth narrower than tunnelling spectra give on a substrate (which itself narrows them), and the ionisation energies of three dichalcogenides were within 0.15 eV of the usual values on a substrate, so that with the narrow gaps their affinities came out 0.4 to 0.6 eV too large, while wide-gap BN's ionisation energy was 1.5 eV too small. Those tests were all without HSE06."}, "notes": ["The gap is called direct or indirect in the zone of the layer's magnetic cell.", "X lies along the layer's a, and Y along its b.", "Here k is in the reciprocal vectors of the layer's cell.", "The layer's gap and levels depend on the Hubbard U, and on the program: in our tests on three such layers, two programs' gaps differed by 0.03 to 0.5 eV.", "The layer's values leave out spin–orbit coupling.", "The free layer keeps the order of spins that it has within the crystal, and no other was tried.", "The crystal's spins or orbitals distort it. The bulk structure given here averages that out, but the layer keeps it, and its strain and contacts are counted from the distorted crystal.", "The shortest contact between the crystal's layers is Br–Br.", "The layer was relaxed with about 14 Å of vacuum between its images, keeping its symmetry, and wasn't tested for distortions or unstable vibrations. Its cell is converged to about 0.3% by its stress, with any steps made between relaxations in fixed cells.", "The space group and the ground state are the bulk crystal's, as are the sizes of the errors in the later notes, though their warnings about the method hold for the layer too.", "The remaining notes are on the crystal's structure and ground state.", "A non-collinear magnetic order, of which none was calculated, may be lower.", "In our tests on five chlorides and bromides, the gap in r²SCAN with a U was up to 1.5 eV too narrow.", "r²SCAN+U+rVV10 can choose the wrong magnetic order, or give one to a crystal that really has none."], "caution": "Some of these results are doubtful; see the notes after them.", "structure": {"free_layer": {"layer_group_in_its_standard_setting": "p2/b11", "cell": {"a": 6.566, "b": 7.517, "gamma": 90.0}, "columns": ["element", "x", "y", "height_Å", "moment_within_its_sphere_μB"], "atoms": [["V", 0.25, 0.3792, 0.0, 2.58], ["V", 0.25, 0.8792, 0.0, -2.57], ["V", 0.75, 0.1208, 0.0, 2.58], ["V", 0.75, 0.6208, 0.0, -2.57], ["Br", 0.082, 0.1284, -1.505, -0.01], ["Br", 0.082, 0.6284, -1.505, 0.01], ["Br", 0.582, 0.3716, -1.505, -0.01], ["Br", 0.582, 0.8716, -1.505, 0.01], ["Br", 0.418, 0.1284, 1.505, -0.01], ["Br", 0.418, 0.6284, 1.505, 0.01], ["Br", 0.918, 0.3716, 1.505, -0.01], ["Br", 0.918, 0.8716, 1.505, 0.01]], "relaxed_in": "r²SCAN+U+rVV10 (U = 1 eV on V)"}, "bulk_crystal": {"cell": {"a": 3.775, "c": 6.22}, "sites": [["V", "1a", 0, 0, 0], ["Br", "2d", "1/3", "2/3", 0.2415]], "relaxed_in": "r²SCAN+U+rVV10 (U = 1 eV on V)", "starting_structure": "a calculated one from the Materials Project"}}, "values": {"exfoliation_energy_meV_per_Å2": 13.5, "exfoliation_energy_meV_per_atom": 56, "layer_band_gap_eV": 3.17, "layer_gap_is_direct": null, "layer_least_direct_gap_eV": 3.17, "layer_least_direct_gap_at": "a point near k = (0.21, 0.5)", "layer_band_gap_hse06_eV": 4.18, "layer_ionisation_energy_eV": 5.94, "layer_electron_affinity_eV": 2.77, "layer_magnetic_order": "antiferromagnetic", "layer_thickness_between_outermost_nuclei_Å": 3.01, "layer_strain_when_freed_percent": 0.0, "layer_spacing_in_the_crystal_Å": 6.22, "shortest_contact_between_layers_Å": 3.86}, "ground_state": {"method": "r²SCAN+U+rVV10", "program": "dft", "energy_above_hull_meV_per_atom": 0, "magnetic_order": "antiferromagnetic"}, "notes_on_the_results": {"notes": ["The layer's gap comes out indirect, with its valence top at a point near k = (0.24, 0.5) and its conduction bottom at a point 0.6 of the way from Γ to X, but by under 0.1 eV, too little for the method to settle.", "In HSE06, by the DFT code, at the same positions and without spin–orbit coupling, the layer's gap is 4.18 eV. The crystal's gap in HSE06 is 4.10 eV.", "The cell given is the layer's magnetic one, with 2 times the area of its chemical cell.", "The remaining notes are on the crystal's structure and ground state.", "In its magnetic order, a distortion strains the crystal by up to 0.5% and shifts atoms by up to 0.03 Å, which is averaged out in the structure that is given."]}, "run_times": {"this_property": ["r²SCAN+U+rVV10 single point, 7 runs (12 atoms, 60 k-points, spin-polarised): 7 to 10 s each on 16 vCPUs (AMD EPYC), summing to 59 s.", "r²SCAN+U+rVV10 single point, 2 runs (12 atoms, 12 k-points, spin-polarised, cell with vacuum): 18 to 20 s each on 4 vCPUs (AMD EPYC).", "r²SCAN+U+rVV10 relaxation in a fixed cell, 3 runs (12 atoms, 12 k-points, spin-polarised, cell with vacuum, 3 steps): 9 to 13 s each on 16 vCPUs (AMD EPYC), summing to 32 s.", "r²SCAN+U+rVV10 single point with band energies, 2 runs (12 atoms, 12 k-points, spin-polarised, cell with vacuum): 22 s (bands at 34 k-points) and 29 s (bands at 58 k-points) on 16 vCPUs (AMD EPYC).", "HSE06 single point with band energies (12 atoms, 9 k-points, bands at 5 k-points, spin-polarised, cell with vacuum): 38 s on 32 vCPUs (AMD EPYC).", "HSE06 single point with band energies (12 atoms, 18 k-points, bands at 5 k-points, spin-polarised): 28 s on 16 vCPUs (AMD EPYC).", "Together these used 68 vCPU-minutes."]}}